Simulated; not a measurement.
{"conductor": "OsAl (CsCl type)", "fault": "Al-rich antiphase boundary on (1 1 1), with the vector 1/2[1 -1 1]", "series": ["Planar faults in OsAl (CsCl type)", "The Al-rich antiphase boundary on (1 1 1), with the vector 1/2[1 -1 1], in CsCl type conductors"], "method_of_the_energies": "Plane-wave PAW DFT in our DFT code, at 0 K, without vibrations or spin–orbit coupling. The periodic cell has 42 atoms, and two faults about 18 Å apart, which an inversion makes alike. r²SCAN relaxed its atoms (to 0.015 eV/Å, on a coarser mesh, and without the program's test for saddles) and its third vector. The energies are single points on a mesh of 776 k-points in the whole zone, in 2 layers along the normal, with a Gaussian smearing of 0.15 eV extrapolated to none, and with the search for lower electronic states on. Those in PBEsol and RPBE are on r²SCAN's structures, scaled evenly to each method's own bulk volume. The plane waves fade out smoothly around 540 eV in r²SCAN, 450 eV in PBEsol and 450 eV in RPBE. The fault's energy is the excess over the perfect crystal, on the same k-points in the plane, so that much of their error cancels. This fault is off the crystal's composition, so its energy depends on the chemical potential of Al. It's given at that of elemental Al, the highest possible, at which the compound needn't be stable. It rises by 1.03 J/m² for each eV by which that potential is lower. Its negative value means that the compound isn't stable beside elemental Al.", "method_of_the_resistance": "Landauer transmission at zero bias between two semi-infinite perfect crystals, from plane-wave PAW DFT in our DFT code, in r²SCAN, PBEsol, LAK (the meta-GGA of Lebeda, Aschebrock and Kümmel) and PBEsol+SOC (with spin–orbit coupling), all on one structure. The junction's potential comes from a slab of 56 atoms, with about 15 Å or more of each crystal, k-points that span 38 Å or more, a Gaussian smearing of 0.1 eV and no search for lower electronic states. The program then solved that slab again with Fermi–Dirac occupations at 300 K, on k-points that it chose for an error of 2% in the resistance (324 inequivalent ones in r²SCAN, where the table of runs counts the first run's). Each crystal's potential comes from a bulk run of its own. The plane waves fade out smoothly around 540 eV in r²SCAN, 330 eV in PBEsol, 570 eV in LAK and 330 eV in PBEsol+SOC. The conductance per area, G, is averaged over the electrons' energies at 300 K, with the atoms at rest, and is summed over 598 inequivalent k-points in r²SCAN, which the program refined. With G₁ and G₂ the perfect crystals' ballistic conductances, the specific resistance is 1/G − (1/G₁ + 1/G₂)/2, a formula that takes the arriving electrons' directions to be randomised. 1 fΩ m² is 10⁻¹⁵ Ω m². The junction is one fault of the periodic cell, cut midway to the next on each side, and not relaxed again.", "structure_found_by": "The crystal above a plane was moved by the vector, which has a part along the normal, so that atomic layers are missing or doubled there. The plane's place was chosen to leave it Al-rich. r²SCAN relaxed that from a shaken start, in its smallest repeat. So it's the sharp fault, with no search for a wider or rebuilt one.", "tests": "For four faults in Cu, Ru and NiAl, a cell about 1.5 times as long, on finer meshes, changed the energy by under 1% and the resistance by under 3%. On 15 ordered grain boundaries in 11 conductors, 25 Å of each crystal in the slab changed the resistance by at most 0.5%. As a second code, SIESTA with TBtrans repeated 21 of our smaller general boundaries and faults in PBEsol, on the same structures and by the same formula. Of those, 9 had guests, and all were drawn at random. Our DFT code's whole resistance differed from SIESTA's by a median 0.9%, and by at most 19%.", "lab_check": "We found no usable measurement of the resistance of a boundary or fault in such a compound. On elemental metals' clean boundaries this method missed its lab check, as in earlier studies, since real polycrystals resisted up to several times as much. These energies haven't been compared with measurements.", "geometry": {"r²SCAN_lattice_constants_A": [2.998, 2.998, 2.998], "further_slide_as_it_relaxed_A": 0.0, "Al_atoms_beyond_the_formula's_per_nm2": 6.4}, "energy_at_the_chemical_potential_of_elemental_Al_J_m2": {"r²SCAN": -0.194, "PBEsol": -0.045, "RPBE": -0.084}, "resistance": {"r²SCAN": {"specific_resistance_fOhm_m2": 1.37, "conductance_per_fOhm_m2": 0.4782, "perfect_crystal's_ballistic_conductance_per_fOhm_m2": 1.38, "percent_of_channels_reflected": 65.4, "program's_estimate_of_the_k_sum's_error_in_the_conductance_percent": 1.3}, "PBEsol": {"specific_resistance_fOhm_m2": 1.25, "conductance_per_fOhm_m2": 0.5097, "perfect_crystal's_ballistic_conductance_per_fOhm_m2": 1.4, "percent_of_channels_reflected": 63.5, "program's_estimate_of_the_k_sum's_error_in_the_conductance_percent": 1.4}, "LAK": {"specific_resistance_fOhm_m2": 1.42, "conductance_per_fOhm_m2": 0.4645, "perfect_crystal's_ballistic_conductance_per_fOhm_m2": 1.36, "percent_of_channels_reflected": 65.8, "program's_estimate_of_the_k_sum's_error_in_the_conductance_percent": 1.2}, "PBEsol+SOC": {"specific_resistance_fOhm_m2": 1.33, "conductance_per_fOhm_m2": 0.4682, "perfect_crystal's_ballistic_conductance_per_fOhm_m2": 1.25, "percent_of_channels_reflected": 62.4, "program's_estimate_of_the_k_sum's_error_in_the_conductance_percent": 1.5}}, "its_range_across_methods_as_percent_of_their_mean": 12.6, "resistivity_that_one_such_fault_across_a_line_every_10_nm_would_add_uOhm_cm": {"r²SCAN": 13.7, "PBEsol": 12.5, "LAK": 14.2, "PBEsol+SOC": 13.3}, "copper_by_the_same_methods": {"of": "the mean of six asymmetric high-angle grain boundaries", "specific_resistance_fOhm_m2": {"r²SCAN": 0.185, "PBEsol": 0.184, "LAK": 0.19}, "this_one's_over_that": {"r²SCAN": 7.4, "PBEsol": 6.8, "LAK": 7.5}}, "the_fault": {"about": "In r²SCAN, against the perfect crystal with as many atoms, so that the excess volume and the changes in pairs include the change of composition. An atom is disturbed if its dozen or so nearest neighbours lie, as a root mean square, over 0.26 Å from their places on either side, where one of the wrong element counts as missing.", "repeat's_area_A2": 15.6, "excess_volume_A3_per_A2": 0.21, "disturbed_atoms_per_nm2": 38.6, "thickness_of_their_layer_A": 4.7, "change_in_pairs_within_2.8_A_per_nm2": {"Al–Al": 19.3, "Al–Os": -38.6, "Os–Os": 6.4}, "shortest_distances_A": {"Al–Al": {"here": 2.69, "in_the_bulk": 3.0}, "Al–Os": {"here": 2.53, "in_the_bulk": 2.6}, "Os–Os": {"here": 2.54, "in_the_bulk": 3.0}}, "roomiest_hole's_distance_to_its_atoms_A": {"here": 1.74, "in_the_bulk": 1.68}}, "structure": {"repeat_in_the_plane_A": [[4.2392, 0.0, 0.0], [2.1196, 3.6713, 0.0]], "lower_crystal": {"fills_the_heights_below_A": -0.433, "vectors_A": [[-2.1196, -3.6713, 0.0], [2.1196, -3.6713, 0.0], [0.0, -2.4475, 1.7307]], "atoms_A": [["Al", 0.0, 0.0, 0.0], ["Os", 0.0, 0.0, 2.596]]}, "atoms_between_A": [["Al", 0.0, 0.0, 0.0], ["Os", 4.239, 2.447, 0.866], ["Al", 2.119, 1.224, 1.719], ["Os", -0.001, 0.0, 2.599], ["Al", 4.238, 2.447, 3.48], ["Os", 2.119, 1.224, 4.295], ["Al", -0.001, 0.0, 5.206], ["Os", 4.238, 2.447, 6.096], ["Al", 2.118, 1.224, 6.838], ["Os", -0.001, 0.0, 7.918], ["Al", 4.238, 2.447, 8.625], ["Al", 2.118, 1.223, 9.752], ["Os", -0.002, 0.0, 10.46], ["Al", 4.238, 2.447, 11.539], ["Os", 2.118, 1.223, 12.282], ["Al", -0.002, -0.001, 13.172], ["Os", 4.237, 2.447, 14.083], ["Al", 2.117, 1.223, 14.897], ["Os", -0.002, 0.0, 15.778], ["Al", 4.237, 2.447, 16.658], ["Os", 2.117, 1.223, 17.512], ["Al", -0.003, -0.001, 18.378]], "upper_crystal": {"fills_the_heights_above_A": 18.81, "vectors_A": [[-2.1196, -3.6713, 0.0], [2.1196, -3.6713, 0.0], [0.0, -2.4475, 1.7307]], "atoms_A": [["Al", -0.003, -0.001, 18.378], ["Os", -0.003, -0.001, 20.973]]}}, "run_times": ["r²SCAN relaxation of the bulk, in our DFT code (2 atoms): 8 s on one H100.", "r²SCAN relaxation of the faulted cell, in our DFT code (42 atoms): 104 s on 16 vCPUs (Intel Xeon).", "r²SCAN single points of the grains' perfect crystals, in our DFT code, 2 runs (2 atoms): 23 to 437 s each on 16 vCPUs (Intel Xeon).", "r²SCAN single point of the bicrystal, in our DFT code (42 atoms): 517 s on 32 vCPUs (AMD EPYC 9755).", "PBEsol relaxation of the bulk, in our DFT code, 2 runs (1 to 2 atoms): 5 to 8 s each on 16 vCPUs (AMD EPYC, Intel Xeon).", "PBEsol single point of the bicrystal, in our DFT code (42 atoms): 311 s on 32 vCPUs (AMD EPYC 9755).", "PBEsol single points of the grains' perfect crystals, in our DFT code (2 atoms): 84 s on 16 vCPUs (AMD EPYC 9755).", "RPBE relaxation of the bulk, in our DFT code, 2 runs (1 to 2 atoms): 6 to 9 s each on 16 vCPUs (AMD EPYC, Intel Xeon).", "RPBE single point of the bicrystal, in our DFT code (42 atoms): 375 s on 32 vCPUs (AMD EPYC 9755).", "RPBE single points of the grains' perfect crystals, in our DFT code (2 atoms): 189 s on 16 vCPUs (Intel Xeon).", "r²SCAN relaxation of the bulk, in our DFT code (1 atoms): 6 s on 16 vCPUs (AMD EPYC).", "r²SCAN single point of elemental Al, in our DFT code (1 atoms): 21 s on 16 vCPUs (Intel Xeon).", "PBEsol single point of elemental Al, in our DFT code (1 atoms): 6 s on 16 vCPUs (AMD EPYC).", "RPBE single point of elemental Al, in our DFT code (1 atoms): 6 s on 16 vCPUs (AMD EPYC).", "r²SCAN transmission in our DFT code (56 atoms): 510 s on 32 vCPUs (AMD EPYC).", "PBEsol transmission in our DFT code (56 atoms): 956 s on 32 vCPUs (AMD EPYC 9755).", "LAK transmission in our DFT code (56 atoms): 604 s on 32 vCPUs (AMD EPYC).", "PBEsol+SOC transmission in our DFT code (56 atoms): 3,017 s on 32 vCPUs (Intel Xeon)."]}